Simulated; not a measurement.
{"formula": "CsLi2LaI6", "space_group": "R-3", "property": "orbital make-up of the electronic states", "method": {"name": "r²SCAN+rVV10, with Löwdin's projections of the states", "program": "our DFT code", "known_error": "In our tests on 61 crystals, our DFT code and VASP agreed within 0.05 eV on a centre and 1 point on a share nine times in ten, but another choice of orbitals often changes a share by 10 to 60% of itself, and typically moves a centre by 0.1 eV, or by 0.3 for an early metal's d and 0.7 for a metal's p."}, "notes": ["Our DFT code projects the states on free atoms' orbitals, made orthogonal by Löwdin's method, and our own script averages over energy, so counts and shares are approximate.", "A shell's centre is the mean energy of the middle 80% of its filled states, over all its element's atoms, and its marks are the means around their 10% and 90% points. Its count includes its share of the bonds, so a formally empty shell has one too.", "Energies are from the valence-band top, and states are counted down to −12 eV, or −17 for Cs 5p, La 5d and I 5p. A shell may have gaps between its marks, so its centre is a mean and needn't be a level. Weight in a distant band can pull a mark far out, and the centre too.", "The shares of the highest filled and the lowest empty state are means over any states that are degenerate with them. Those within 0.3 eV can differ, since a flatter band nearby can outweigh that state.", "The rest of the states lies in shells that aren't named, such as most elements' outer s, or in no orbital, as between the atoms. Most metals' empty p shells aren't projected on, so their neighbours' counts and shares take in part of that weight.", "The empty d shell of Cs isn't projected on, so the other atoms' shares take in part of that weight.", "The d shell of La is wide enough to take in part of the neighbours' states, so its weight in the filled states can be too high.", "The f shell of La is empty in the free atom, so its count is mixed in from other states, and its weight in the filled states depends much on the projection.", "r²SCAN puts the empty f levels of La too low, so their share of the lowest empty states can be too high.", "These states are calculated without spin–orbit coupling, which would split Cs 5p and I 5p.", "The remaining notes are on the crystal's structure and ground state.", "The gap of a halide in r²SCAN+rVV10 is typically 25 to 35% too narrow, by our tests.", "With spin–orbit coupling a gap in r²SCAN+rVV10 is usually too narrow, so it needn't be nearer the real one than the gap without."], "structure": {"cell": {"a": 7.612, "c": 27.587}, "sites": [["Cs", "3a", 0, 0, 0], ["Li", "6c", 0, 0, 0.1673], ["La", "3b", 0, 0, 0.5], ["I", "18f", 0.0052, 0.3492, 0.4369]], "relaxed_in": "r²SCAN+rVV10", "starting_structure": "a calculated one from the Alexandria database"}, "values": {"filled_shells": {"Cs 5p": {"electrons_per_atom": 6.0, "centre_eV": -7.31, "lower_mark_eV": -7.4, "upper_mark_eV": -7.3}, "La 5d": {"electrons_per_atom": 1.7, "centre_eV": null, "lower_mark_eV": null, "upper_mark_eV": -0.7}, "La 4f": {"electrons_per_atom": 0.2, "centre_eV": -0.64, "lower_mark_eV": -2.5, "upper_mark_eV": -0.2}, "I 5p": {"electrons_per_atom": 5.5, "centre_eV": -1.05, "lower_mark_eV": -2.0, "upper_mark_eV": -0.3}}, "shares_within_0.3_eV_of_the_valence_band_top_percent": {"I 5p": 97, "La 4f": 1, "La 5d": 1, "the rest": 1}, "shares_within_0.3_eV_of_the_conduction_band_bottom_percent": {"La 4f": 94, "La 5d": 3, "I 5p": 2, "the rest": 2}, "shares_of_the_highest_filled_state_percent": {"I 5p": 96, "La 4f": 3, "the rest": 1}, "shares_of_the_lowest_empty_state_percent": {"La 4f": 99, "the rest": 1}}, "ground_state": {"method": "r²SCAN+rVV10", "program": "our DFT code", "energy_above_hull_meV_per_atom": 50, "magnetic_order": "none"}, "notes_on_the_results": {"notes": ["Part of La 5d lies far down, among the s bands, which pull its lower mark down to −9.8 eV, and can pull its centre too, which comes out at −2.23 eV, so neither is given as a value.", "The highest energy at which Cs 5p holds most of the states is −7.27 eV, and the next band begins 4.90 eV above that."]}, "run_times": {"this_property": ["Our DFT code, r²SCAN+rVV10 single point with density of states (10 atoms, 4×4×4 k-mesh, 9×9×9 k-mesh for the density of states): 42 s on 16 vCPUs (Intel Xeon)."]}}